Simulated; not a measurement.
{"formula": "Tl2U2HfSe6", "space_group": "C2/m", "property": "orbital make-up of the electronic states", "method": {"name": "r²SCAN+rVV10, with Löwdin's projections of the states", "program": "our DFT code", "known_error": "In our tests on 61 crystals, our DFT code and VASP agreed within 0.05 eV on a centre and 1 point on a share nine times in ten, but another choice of orbitals often changes a share by 10 to 60% of itself, and typically moves a centre by 0.1 eV, or by 0.3 for an early metal's d and 0.7 for a metal's p."}, "notes": ["Our DFT code projects the states on free atoms' orbitals, made orthogonal by Löwdin's method, and our own script averages over energy, so counts and shares are approximate.", "A shell's centre is the mean energy of the middle 80% of its filled states, over all its element's atoms, and its marks are the means around their 10% and 90% points. Its count includes its share of the bonds, so a formally empty shell has one too.", "Energies are from the valence-band top, and states are counted down to −12 eV, or −17 for Tl 6s, Tl 6p, U 6d, Hf 5d and Se 4p. A shell may have gaps between its marks, so its centre is a mean and needn't be a level. Weight in a distant band can pull a mark far out, and the centre too.", "In reality the 5f states of U are much changed by spin–orbit coupling and by correlation, which are left out, so their figures are only a rough guide.", "The shares of the highest filled and the lowest empty state are means over any states that are degenerate with them. Those within 0.3 eV can differ, since a flatter band nearby can outweigh that state.", "The rest of the states lies in shells that aren't named, such as most elements' outer s, or in no orbital, as between the atoms. Most metals' empty p shells aren't projected on, so their neighbours' counts and shares take in part of that weight.", "The d shell of U is wide enough to take in part of the neighbours' states, so its weight in the filled states can be too high.", "These states are calculated without spin–orbit coupling, which would split Hf 5d, Se 4p and Tl 6p, and could mix or swap the make-up of the band edges.", "The remaining notes are on the crystal's structure and ground state.", "A partly filled 5f shell has several states in r²SCAN, and a calculation can end in one that is up to 0.1 eV per atom above the lowest, with another gap and another ranking of the magnetic orders.", "The ground state's moments on uranium are the spins alone, without the orbital moments that spin–orbit coupling brings. The real moments on uranium, and their order, may be quite different, or they may vanish.", "r²SCAN puts the filled 5f levels of uranium too high and the empty ones too low, so the real gap may be much wider than r²SCAN's.", "With spin–orbit coupling a gap in r²SCAN+rVV10 is usually too narrow, so it needn't be nearer the real one than the gap without.", "r²SCAN+rVV10 can choose the wrong magnetic order, or give one to a crystal that really has none."], "caution": "The crystal's structure or ground state is in some doubt; see the notes after the results.", "values": {"filled_shells": {"Tl 6s": {"electrons_per_atom": 1.9, "centre_eV": -5.74, "lower_mark_eV": -7.1, "upper_mark_eV": -2.4}, "Tl 6p": {"electrons_per_atom": 0.9, "centre_eV": null, "lower_mark_eV": null, "upper_mark_eV": -2.6}, "U 6d": {"electrons_per_atom": 2.1, "centre_eV": null, "lower_mark_eV": null, "upper_mark_eV": -2.1}, "U 5f": {"electrons_per_atom": 3.1, "centre_eV": -0.6, "lower_mark_eV": -2.6, "upper_mark_eV": -0.2}, "Hf 5d": {"electrons_per_atom": 2.6, "centre_eV": null, "lower_mark_eV": null, "upper_mark_eV": -1.7}, "Se 4p": {"electrons_per_atom": 4.5, "centre_eV": -3.57, "lower_mark_eV": -5.2, "upper_mark_eV": -2.3}}, "shares_within_0.3_eV_of_the_valence_band_top_percent": {"U 5f": 82, "Se 4p": 8, "U 6d": 4, "Hf 5d": 4, "Tl 6p": 1, "the rest": 1}, "shares_within_0.3_eV_of_the_conduction_band_bottom_percent": {"U 6d": 37, "Hf 5d": 25, "U 5f": 16, "Se 4p": 12, "Tl 6p": 3, "the rest": 6}, "shares_of_the_highest_filled_state_percent": {"U 5f": 81, "Se 4p": 16, "U 6d": 2, "the rest": 1}, "shares_of_the_lowest_empty_state_percent": {"U 6d": 40, "Hf 5d": 25, "U 5f": 15, "Se 4p": 12, "Tl 6p": 1, "the rest": 8}, "other_spins_edge_below_the_valence_band_top_eV": 1.44, "other_spins_edge_above_the_conduction_band_bottom_eV": 0.3, "top_and_bottom_have_opposite_spins": false}, "structure": {"cell": {"a": 7.105, "b": 12.203, "c": 8.078, "beta": 107.58}, "sites": [["Tl", "4g", 0, 0.1723, 0], ["U", "4h", 0, 0.3332, 0.5], ["Hf", "2c", 0, 0, 0.5], ["Se", "4i", 0.237, 0, 0.2928], ["Se", "8j", 0.2273, 0.1543, 0.7056]], "relaxed_in": "r²SCAN+rVV10", "starting_structure": "a calculated one from the Alexandria database"}, "ground_state": {"method": "r²SCAN+rVV10", "program": "our DFT code", "energy_above_hull_meV_per_atom": 44, "magnetic_order": "ferromagnetic", "kind_of_order_is_decided_in_this_method": false}, "notes_on_the_results": {"notes": ["Part of Tl 6p lies far down, among the s bands, which pull its lower mark down to −13.7 eV, and can pull its centre too, which comes out at −5.52 eV, so neither is given as a value.", "Part of U 6d lies far down, among the s bands, which pull its lower mark down to −13.7 eV, and can pull its centre too, which comes out at −4.93 eV, so neither is given as a value.", "Part of Hf 5d lies far down, among the s bands, which pull its lower mark down to −10.6 eV, and can pull its centre too, which comes out at −4.20 eV, so neither is given as a value.", "The remaining notes are on the crystal's structure and ground state.", "The magnetic order is undecided, since an order that lay near or below parallel spins in rougher runs has no final run on this structure."]}, "run_times": {"this_property": ["Our DFT code, r²SCAN+rVV10 single point with density of states (22 atoms, 60 k-points, 320-point k-mesh for the density of states, spin-polarised): 31 min on 32 vCPUs (Intel Xeon)."]}}